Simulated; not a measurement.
{"formula": "La2Mn2Se5", "space_group": "Ima2", "property": "band gap", "method": {"name": "HSE06, without phonons or spin–orbit coupling", "program": "dft", "known_error": "In our tests on eight chalcogenides of divalent manganese, HSE06 missed the measured gap by 0.3 eV on average, and was about 1 eV too narrow in the one oxide."}, "notes": ["Whether the gap is direct is judged in the zone of the magnetic cell, which is twice as large as the crystal's primitive cell and folds its bands.", "The remaining notes are on the crystal's structure and ground state.", "r²SCAN+rVV10 can choose the wrong magnetic order, or give one to a crystal that really has none."], "structure": {"cell": {"a": 18.657, "b": 7.416, "c": 6.878}, "sites": [["La", "8c", 0.1029, 0.0456, 0], ["Mn", "4a", 0, 0, 0.4734], ["Mn", "4b", 0.25, 0.5871, 0.0491], ["Se", "4b", 0.25, 0.5935, 0.4186], ["Se", "8c", 0.0221, 0.7349, 0.2387], ["Se", "8c", 0.1438, 0.0811, 0.4278]], "relaxed_in": "r²SCAN+rVV10", "starting_structure": "a calculated one from the Alexandria database"}, "values": {"band_gap_eV": 1.46, "gap_type": "indirect", "least_direct_gap_eV": 1.77}, "ground_state": {"method": "r²SCAN+rVV10", "program": "dft", "energy_above_hull_meV_per_atom": 102, "band_gap_eV": 0.81, "magnetic_order": "antiferromagnetic"}, "run_times": {"this_property": ["HSE06 single point with band energies (36 atoms, 9 k-points, bands at 2 k-points, spin-polarised): 1.8 min on 32 vCPUs (Intel Xeon)."]}}